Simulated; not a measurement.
{"formula": "TlCl", "space_group": "Fm-3m", "property": "electronic permittivity and Born charges", "method": {"name": "HSE06 perturbation theory, with the ions held, on the structure from r²SCAN+rVV10", "program": "dft", "known_error": "In our tests of HSE06 on 19 crystals without moments, the electronic permittivity was typically 2% from the measured one, and at worst 35% too low."}, "notes": ["The indices and the reflectance, at normal incidence, hold well below the gap and above the vibrations, and the polarisability is by Clausius and Mossotti's relation.", "The structure's stability wasn't tested in HSE06.", "The values leave out spin–orbit coupling.", "The remaining notes are on the crystal's structure and ground state.", "A real form can lie above another if it is made at high pressure or temperature. DFT can also misrank two forms, as r²SCAN puts rutile above anatase, and hcp Co above bcc.", "Without spin–orbit coupling, the gap in r²SCAN+rVV10 of a halide of Tl or Pb is typically about 10% too narrow.", "With spin–orbit coupling a gap in r²SCAN+rVV10 is usually too narrow, so it needn't be nearer the real one than the gap without."], "structure": {"cell": {"a": 6.363}, "sites": [["Tl", "4a", 0, 0, 0], ["Cl", "4b", 0.5, 0.5, 0.5]], "relaxed_in": "r²SCAN+rVV10", "starting_structure": "a calculated one from the Materials Project"}, "values": {"electronic_permittivity": 4.04, "refractive_index": 2.01, "principal_refractive_indices": [2.01, 2.01, 2.01], "birefringence": 0.0, "reflectance_below_the_gap": 0.113, "electronic_polarisability_Å3_per_formula_unit": 7.74, "electronic_permittivity_tensor": [[4.04, 0, 0], [0, 4.04, 0], [0, 0, 4.04]], "born_charges_e": [{"site": "Tl", "mean": 1.84}, {"site": "Cl", "mean": -1.84}]}, "measured": ["Measured on TlCl (Pm-3m): electronic permittivity 5 (square of refractive index, labelled sodium D line).", "Measured on TlCl (Pm-3m): electronic permittivity 5.1 (square of refractive index).", "Measured on TlCl (Pm-3m): refractive index 2.247 (at 589 nm, 298 K).", "Measured on TlCl (cubic, Pm-3m): refractive index 2.198 (at 750 nm).", "Measured on TlCl (Pm-3m): refractive index 2.2 (at 750 nm)."], "ground_state": {"method": "r²SCAN+rVV10", "program": "dft", "energy_above_hull_meV_per_atom": 39, "magnetic_order": "none"}, "notes_on_the_results": {"notes": ["The remaining notes are on the crystal's structure and ground state.", "The crystal lies 39 meV per atom above another structure of this formula, a measured one (COD 9008794) in space group Pm-3m."]}, "run_times": {"this_property": ["HSE06 single point (2 atoms, 4×4×4 k-mesh): 6 s on 16 vCPUs (Intel Xeon).", "HSE06 DFPT permittivity and Born charges with their ground state (2 atoms, 4×4×4 k-mesh, 6×6×6 k-mesh for the field's response in a reduced basis, 8×8×8 k-mesh for the sum of the electric susceptibility, 3×3×3 k-mesh for the exact exchange in that response): 38 s on 16 vCPUs (Intel Xeon).", "Together these used 12 vCPU-minutes."]}}